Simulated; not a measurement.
{"formula": "Ba2AuZn", "space_group": "P4/mmm", "property": "orbital make-up of the electronic states", "method": {"name": "r²SCAN, with Löwdin's projections of the states", "program": "our DFT code", "known_error": "In our tests on 61 crystals, our DFT code and VASP agreed within 0.05 eV on a centre and 1 point on a share nine times in ten, but another choice of orbitals often changes a share by 10 to 60% of itself, and typically moves a centre by 0.1 eV, or by 0.3 for an early metal's d and 0.7 for a metal's p."}, "notes": ["Our DFT code projects the states on free atoms' orbitals, made orthogonal by Löwdin's method, and our own script averages over energy, so counts and shares are approximate.", "A shell's centre is the mean energy of the middle 80% of its filled states, over all its element's atoms, and its marks are the means around their 10% and 90% points. Its count includes its share of the bonds, so a formally empty shell has one too.", "In our tests against measurement (in arXiv:1505.05245 and arXiv:2007.11150), r²SCAN put the d states of Zn and Cd 1.6 to 3.2 eV too high.", "Energies are from the Fermi level, and states are counted down to −12 eV, or −17 for Ba 5p and Zn 3d. A shell may have gaps between its marks, so its centre is a mean and needn't be a level. Weight in a distant band can pull a mark far out, and the centre too.", "Densities of states are of both spins, and are converged to about 5%, except beside narrow peaks and in dips. Those at the Fermi level are averaged over about 0.1 eV, so beside a steep edge they take in its tail.", "The rest of the states lies in shells that aren't named, such as most elements' outer s, or in no orbital, as between the atoms. Most metals' empty p shells aren't projected on, so their neighbours' counts and shares take in part of that weight.", "The empty d shell of Ba is projected on for the shares, and not for the counts.", "The d shell of Ba is wide enough to take in part of the neighbours' states, so its weight at the Fermi level can be too high.", "These states are calculated without spin–orbit coupling, which would split Au 5d and Ba 5p."], "caution": "The crystal's structure or ground state is in some doubt; see the notes after the results.", "values": {"filled_shells": {"Ba 5p": {"electrons_per_atom": 6.0, "centre_eV": -14.21, "lower_mark_eV": -14.5, "upper_mark_eV": -13.9}, "Au 5d": {"electrons_per_atom": 9.9, "centre_eV": -4.48, "lower_mark_eV": -4.7, "upper_mark_eV": -4.2}, "Zn 3d": {"electrons_per_atom": 10.0, "centre_eV": -7.26, "lower_mark_eV": -7.3, "upper_mark_eV": -7.2}}, "states_at_the_fermi_level_per_eV_per_atom": 1.1, "mean_states_per_eV_per_atom_in_ranges_from_the_fermi_level": {"−1.5 to 0 eV": 0.5, "−0.3 to 0 eV": 0.91, "0 to 0.3 eV": 0.88, "0 to 1.5 eV": 0.83}, "shares_at_the_fermi_level_percent": {"Ba 5d": 61, "Au 5d": 2, "the rest": 37}, "states_at_the_fermi_level_per_eV_per_atom_of_its_element": {"Ba 5d": 1.34, "Au 5d": 0.074, "Zn 3d": 0.009}}, "structure": {"cell": {"a": 4.035, "c": 8.056}, "sites": [["Ba", "2g", 0, 0, 0.2439], ["Au", "1c", 0.5, 0.5, 0], ["Zn", "1d", 0.5, 0.5, 0.5]], "relaxed_in": "r²SCAN", "starting_structure": "a calculated one from the Alexandria database"}, "ground_state": {"method": "r²SCAN", "program": "our DFT code", "energy_above_hull_meV_per_atom": 50, "magnetic_order": "none"}, "notes_on_the_results": {"notes": ["Within 1.5 eV of the Fermi level the density of states, per eV and atom and averaged over about 0.1 eV, is highest (1.12) at −0.05 eV. Within 1.5 eV of the Fermi level it is lowest (0.057) at the lower end of that range.", "The remaining notes are on the crystal's structure and ground state.", "Another structure of this formula, one from Alexandria in space group R3m, lies 44 meV per atom below the crystal."]}, "run_times": {"this_property": ["Our DFT code, r²SCAN single point with density of states, 2 runs (4 atoms, 405 k-points, 2,048-point k-mesh for the density of states): 46 to 47 s each on 4 vCPUs (Intel Xeon).", "Of these, the runs added for the analysis of the shells (methods run: r²SCAN) used 3.1 vCPU-minutes.", "Of these, the runs added for the analysis of the Fermi level (methods run: r²SCAN) used 3.1 vCPU-minutes.", "A calculation may also rest on runs that weren't added for it."]}}